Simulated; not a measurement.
{"formula": "MgIn2HfO6", "space_group": "R3", "property": "refractive index and optical absorption", "method": {"name": "r²SCAN by independent particles, moved to HSE06's gap, without excitons, local fields, phonons or spin–orbit coupling", "program": "dft", "known_error": "In our tests on 54 crystals with direct gaps over 1.2 eV, it missed the refractive index measured below the gap by 3% on average, while Abbe numbers were about a quarter too high, and absorption near the edge was often only half the measured."}, "notes": ["The remaining notes are on the crystal's structure and ground state.", "The gap in r²SCAN is typically 20 to 30% too narrow, by our tests."], "structure": {"cell": {"a": 5.39, "c": 14.407}, "sites": [["Mg", "3a", 0, 0, 0], ["In", "3a", 0, 0, 0.2149], ["In", "3a", 0, 0, 0.7115], ["Hf", "3a", 0, 0, 0.5001], ["O", "9b", 0.0167, 0.7124, 0.6015], ["O", "9b", 0.0225, 0.3748, 0.7693]], "relaxed_in": "r²SCAN", "starting_structure": "a calculated one from the Alexandria database"}, "values": {"refractive_index_at_long_wavelengths": 1.96, "electronic_permittivity": 3.83, "refractive_index_at_589_nm": 2.0, "refractive_index_at_589_nm_by_polarisation": {"across c": 2.01, "along c": 1.96}, "birefringence_at_long_wavelengths": 0.051, "birefringence_at_589_nm": 0.055, "abbe_number": 35, "onset_of_direct_absorption_at_1_per_μm_eV": 4.27, "onset_above_band_gap_eV": 0.09, "onset_of_direct_absorption_at_10_per_μm_eV": 5.04, "direct_absorption_at_589_nm_per_μm": 0, "efficiency_of_an_ideal_solar_cell_0.5_μm_thick_by_direct_absorption_percent": 0.0}, "ground_state": {"method": "r²SCAN", "program": "dft", "energy_above_hull_meV_per_atom": 59, "magnetic_order": "none"}, "notes_on_the_results": {"notes": ["Every transition is moved up by 0.94 eV, which makes the least direct gap 4.21 eV, as in HSE06. The band gap in HSE06 is 4.18 eV, and without phonons nothing is absorbed between the two.", "The transition across r²SCAN's least direct gap, at Γ, is allowed: its Kane energy 2|p|²/m is 2.00 eV, as a mean over polarisations (3.0 across c and 0.00 along c). That is summed over the 2 transitions within about 0.03 eV of the lowest.", "Some polarisation reaches 1 per μm at 4.24 eV, and at 4.50 eV all of them do, a spread of 0.26 eV. By axis, it is first reached at 4.24 eV across c and 4.50 eV along c.", "Up to 11 eV, the mean ε₂, smoothed, has a peak of 4.9 at 8.0 eV.", "The onsets share the error of HSE06's gap. In our tests on crystals other than halides to which it gave 4 to 6 eV, HSE06 missed 14 measured band gaps by 0.4 eV on average, nearly always too narrow, and 28 edges of absorption by as much, either way."]}, "run_times": {"this_property": ["HSE06 single point with band energies (10 atoms, 50 k-points, bands at 3 k-points): 24 s on 16 vCPUs (AMD EPYC).", "r²SCAN single point with independent-particle optics, 2 runs (10 atoms, 162 k-points): 19 s (1 k-point for the optics, 21 empty bands) and 16 min (33 empty bands) on 4 vCPUs (AMD EPYC).", "Together these used 73 vCPU-minutes."]}}